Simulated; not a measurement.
{"formula": "Ni2ZrSi", "space_group": "P6_3/mmc", "property": "magnetic moments under pressure", "method": {"name": "r²SCAN, from cells of slightly less and more volume with the shape and atoms relaxed, at 0 K", "program": "dft", "known_error": "In our tests of r²SCAN on three strongly magnetic metals, the net moment's fall with pressure was within 12% of the measured one in two of them, but three times too small in YFe₂, and in 29 crystals whose d ln m/d ln V was 1 or more, another meta-GGA found no magnetic order in half, and typically differed by a factor of two in the rest."}, "caution": "The crystal's structure or ground state is in some doubt; see the notes after the results.", "structure": {"cell": {"a": 3.948, "c": 8.135}, "sites": [["Ni", "4f", "1/3", "2/3", 0.58], ["Zr", "2c", "1/3", "2/3", 0.25], ["Si", "2a", 0, 0, 0]], "relaxed_in": "r²SCAN", "starting_structure": "a calculated one from the Alexandria database"}, "values": {"log_moment_slope_with_log_volume": 3.79, "hydrostatic_bulk_modulus_GPa": 186}, "ground_state": {"method": "r²SCAN", "program": "dft", "energy_above_hull_meV_per_atom": 44, "magnetic_order": "ferromagnetic", "kind_of_order_is_decided_in_this_method": false}, "notes_on_the_results": {"notes": ["With 2% less and more volume (steps of 0.02 in ln V), and the shape and atoms relaxed, in the same magnetic order, the pressure changes by +3.87 and −3.55 GPa, which is a bulk modulus of 186 GPa. Each 1% of volume changes a by 0.29% and c by 0.42%.", "The integral of the spin density's size, which is 0.08 μB per atom, changes by −7.84% when squeezed and by +7.32% when stretched, so d ln m/d ln V is 3.79. The net moment changes by −0.018 and +0.017 μB per formula unit.", "The remaining notes are on the crystal's structure and ground state.", "The magnetic order is undecided, since the lowest states are too close to rank with confidence. DFT often gives a metal weak moments that the real one lacks, so this one's may not be real."]}, "run_times": {"this_property": ["r²SCAN relaxation in a fixed cell, 5 runs (8 atoms, 1,014 k-points, spin-polarised): from 7 s (1 step) to 32 s (3 steps) on 16 vCPUs, summing to 84 s."]}}